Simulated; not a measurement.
{"formula": "MgPt6Sn", "space_group": "P4/mmm", "property": "plasma frequency and Fermi velocity", "method": {"name": "r²SCAN", "program": "The DFT code and BoltzTraP2 26.3.1", "known_error": "In our tests on 28 metals, its plasma frequencies missed the measured ones by 13% in the median and were mostly too high, most of all in the magnets Fe and FeSn, at 1.7 and 2.6 times the measured."}, "notes": ["BoltzTraP2 interpolated the bands from 400 irreducible k-points. The sums over the Fermi surface are at 300 K, without spin–orbit coupling. The plasma frequency is Drude's, unscreened. All electrons are taken to have one mean free path λ, which isn't calculated. Correlations that make electrons heavier are left out."], "structure": {"cell": {"a": 3.974, "c": 7.96}, "sites": [["Mg", "1a", 0, 0, 0], ["Pt", "1c", 0.5, 0.5, 0], ["Pt", "1d", 0.5, 0.5, 0.5], ["Pt", "4i", 0, 0.5, 0.2436], ["Sn", "1b", 0, 0, 0.5]], "relaxed_in": "r²SCAN", "starting_structure": "a calculated one from the Open Quantum Materials Database"}, "values": {"plasma_frequency_eV": 4.32, "rms_fermi_velocity_1e5_m_per_s": 3.89, "resistivity_times_mean_free_path_1e-16_ohm_m2": 11.0, "lowest_plasma_frequency_eV": 4.31, "highest_plasma_frequency_eV": 4.34, "resistivity_times_mean_free_path_along_best_axis_1e-16_ohm_m2": 11.0, "resistivity_times_mean_free_path_along_worst_axis_1e-16_ohm_m2": 11.1}, "ground_state": {"method": "r²SCAN", "program": "dft", "energy_above_hull_meV_per_atom": 0, "magnetic_order": "none"}, "notes_on_the_results": {"notes": ["The plasma frequency is 4.31 eV in the ab plane and 4.34 along c, with a root mean square of 4.32. On their own k-mesh, these sums have 0.74 states per eV and atom at the Fermi level.", "The resistivity times λ is 11.0 × 10⁻¹⁶ Ω m² in the ab plane and 11.1 along c, with a harmonic mean of 11.0."]}, "run_times": {"this_property": ["r²SCAN single point with band energies, 2 runs (8 atoms, 384 k-points): 15 s (bands at 72 k-points) and 21 s (bands at 165 k-points) on 4 vCPUs (AMD EPYC).", "r²SCAN single point with band energies, 3 runs (8 atoms, 384 k-points): from 11 s (bands at 400 k-points) to 12 s (bands at 320 k-points) on 16 vCPUs (AMD EPYC), summing to 35 s.", "BoltzTraP2, band interpolation and Boltzmann transport, 3 runs (8 atoms, 8 bands): from 5 s (72 irreducible k-points) to 7 s (400 irreducible k-points) on 4 vCPUs (Intel Xeon), summing to 18 s.", "Together these used 13 vCPU-minutes."]}}